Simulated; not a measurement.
{"formula": "YbCdGe", "space_group": "P-62m", "property": "Seebeck coefficient against doping and temperature", "of": {"carriers": "electrons"}, "method": {"name": "Boltzmann equation at a constant relaxation time, on r²SCAN's bands with spin–orbit coupling", "program": "The DFT code and BoltzTraP2 26.3.1", "known_error": "In our tests on six undoped semimetals at 300 K, it had the wrong sign in four, and missed the measured coefficients by 9 to 177 μV/K. In later tests with the DFT code on ScAs and WSi₂, whose bands overlap by over 1 eV, it had the right signs, and missed their small coefficients by up to 7 μV/K. In our tests on 18 doped crystals with gaps under 1 eV in r²SCAN, it missed 76 measured coefficients by 24 μV/K in the median, and nine in ten by under 100."}, "notes": ["BoltzTraP2 interpolated the bands from 305 k-points that symmetry leaves distinct, and misses further points near the edges by about 1 meV.", "Each mass is that of one parabolic band with as many electrons and the same conductivity or Seebeck coefficient. Those are of the electrons alone, and count the undoped crystal's own among them.", "The values without an axis are for grains of all orientations side by side.", "While one sign of carrier conducts, the coefficient depends on how the relaxation time changes with energy, and not on its length. The second set of values has scattering in proportion to the density of states, which in doped crystals missed measurements by more, nearly always falling short, and sometimes had the wrong sign. Among undoped semimetals it had the measured sign in CoSi, NbP, NbAs, TaAs and ScAs, but on r²SCAN's bands not in Fe₂VAl.", "Doping only moves the Fermi level in the static crystal's bands, which is crude at 10²¹ per cm³. Phonon drag and polarons are left out, and whether the crystal can be so doped or so heated isn't calculated.", "The remaining notes are on the crystal's structure and ground state.", "r²SCAN binds trivalent Yb too weakly, by about 0.6 eV for each Yb atom beyond its usual error, and divalent YbCl₂ by 0.4, in our tests against measurement. It also puts Yb's filled 4f levels too high, which narrows the gap of a compound of divalent Yb or closes it."], "caution": "Some of these results are doubtful; see the notes after them.", "structure": {"cell": {"a": 7.264, "c": 4.382}, "sites": [["Yb", "3f", 0.4152, 0, 0], ["Cd", "3g", 0.7472, 0, 0.5], ["Ge", "1a", 0, 0, 0], ["Ge", "2d", "1/3", "2/3", 0.5]], "relaxed_in": "r²SCAN", "starting_structure": "a calculated one from the Materials Project"}, "values": {"net_doping_per_cm3": [1e+18, 1e+19, 1e+20, 1e+21], "seebeck_coefficient_microvolt_per_K": {"300 K": [-109, -109, -113, -98], "600 K": [-128, -128, -127, -108], "900 K": [-101, -101, -100, -90]}, "seebeck_coefficient_with_scattering_by_density_of_states_microvolt_per_K": {"300 K": [-73, -72, -61, -16], "600 K": [-73, -73, -72, -66], "900 K": [-76, -76, -75, -68]}, "seebeck_coefficient_by_axis_microvolt_per_K": {"a": {"300 K": [-128, -128, -130, -106], "600 K": [-138, -137, -135, -114], "900 K": [-107, -107, -106, -95]}, "c": {"300 K": [-90, -90, -95, -87], "600 K": [-117, -117, -115, -99], "900 K": [-93, -92, -92, -82]}}, "conductivity_over_relaxation_time_1e18_per_ohm_m_s": {"300 K": [17, 17, 19, 53], "600 K": [53, 53, 55, 71], "900 K": [86, 86, 87, 97]}, "conductivity_over_relaxation_time_by_axis_1e18_per_ohm_m_s": {"a": {"300 K": [13, 13, 14, 45], "600 K": [45, 45, 46, 61], "900 K": [76, 76, 77, 86]}, "c": {"300 K": [26, 26, 28, 71], "600 K": [69, 69, 71, 91], "900 K": [110, 110, 110, 120]}}, "undoped_seebeck_coefficient_microvolt_per_K": {"300 K": -109, "600 K": -128, "900 K": -101}, "undoped_seebeck_coefficient_with_scattering_by_density_of_states_microvolt_per_K": {"300 K": -73, "600 K": -73, "900 K": -76}, "undoped_seebeck_coefficient_by_axis_microvolt_per_K": {"a": {"300 K": -128, "600 K": -138, "900 K": -107}, "c": {"300 K": -90, "600 K": -117, "900 K": -93}}, "undoped_conductivity_over_relaxation_time_1e18_per_ohm_m_s": {"300 K": 17, "600 K": 53, "900 K": 86}, "undoped_conductivity_over_relaxation_time_by_axis_1e18_per_ohm_m_s": {"a": {"300 K": 13, "600 K": 45, "900 K": 76}, "c": {"300 K": 26, "600 K": 69, "900 K": 110}}, "undoped_carriers_of_each_sign_per_cm3": {"300 K": 2.7e+20, "600 K": 1.1e+21, "900 K": 2.3e+21}, "fermi_level_above_the_conduction_band_bottom_eV": {"300 K": [0.06, 0.06, 0.06, 0.13], "600 K": [0.11, 0.11, 0.12, 0.15], "900 K": [0.17, 0.17, 0.17, 0.19]}, "conductivity_mass_in_electron_masses": {"300 K": [0.51, 0.51, 0.51, 0.54], "600 K": [0.62, 0.62, 0.62, 0.65], "900 K": [0.78, 0.78, 0.78, 0.81]}, "seebeck_mass_in_electron_masses": {"300 K": [2.6, 2.6, 2.6, 3.6], "600 K": [3.0, 3.0, 2.9, 2.8], "900 K": [2.3, 2.3, 2.3, 2.2]}, "highest_power_factor_over_relaxation_time_1e10_W_per_m_K2_s": {"300 K": 51, "600 K": 88, "900 K": 88}, "doping_at_that_power_factor_per_cm3": {"300 K": 1e+21, "600 K": 2e+19, "900 K": 1e+17}, "seebeck_coefficient_at_that_power_factor_microvolt_per_K": {"300 K": -98, "600 K": -128, "900 K": -101}, "with_a_coefficient_of_at_least_100_microvolt_per_K": {"highest_power_factor_over_relaxation_time_1e10_W_per_m_K2_s": {"300 K": 51}, "doping_at_that_power_factor_per_cm3": {"300 K": 9e+20}, "seebeck_coefficient_at_that_power_factor_microvolt_per_K": {"300 K": -101}}, "overlap_of_these_bands_eV": 0.06}, "ground_state": {"method": "r²SCAN", "program": "dft", "energy_above_hull_meV_per_atom": 0, "magnetic_order": "none"}, "notes_on_the_results": {"notes": ["The undoped crystal's own electrons and holes change the coefficient by 10 μV/K or more up to 10²⁰ per cm³ at 300 K, up to 10²¹ at 600 K and up to 10²¹ at 900 K, and the second set's often at heavier doping and lower temperature too. Those values hang on the overlap, and on giving electrons and holes the same relaxation time. r²SCAN can close a real gap.", "The bands have an overlap of 0.06 eV, against an overlap of 0.18 eV without spin–orbit coupling. A narrow gap or an overlap can change much with the method, and these results with it. r²SCAN puts empty f bands too low and filled ones too high, so these results would be unreliable if the narrow f bands of Yb lay near a band edge, which this calculation doesn't tell.", "Within 0.3 eV of their bottom, the conduction bands have minima at K (one valley), at a point near k = (0.02, 0, 0.07) (2 valleys, 0.09 eV higher), at a point near k = (0.18, 0.08, 0) (one valley, 0.10 eV higher), at a point near k = (0.22, 0.18, 0.38) (12 valleys, 0.10 eV higher) and further off at other points. Here k is in the reciprocal axes of the conventional cell. Valleys with a barrier of under 15 meV between them count as one.", "If the real crystal has a gap, even HSE06 may leave it too narrow or closed, since the structure was relaxed without one, which can move the bonds that set it.", "The undoped values hang on the overlap, and the coefficient above all on the assumption that electrons and holes have the same relaxation time.", "The highest power factor is sought among the dopings of 10¹⁷ to 10²¹ per cm³ that give the coefficient the carriers' own sign, and leave the Fermi level within 0.5 eV of the overlap. At 300 and 900 K it is still rising at one of those limits. At 300 K its coefficient is under 100 μV/K in size, so the carriers' own conduction of heat would leave a poor thermoelectric.", "The remaining notes are on the crystal's structure and ground state.", "Learned potentials relaxed some other structures of this formula and put them higher, and DFT didn't calculate them, so one may still be lower.", "The ground state's bands, in r²SCAN, touch or overlap only slightly, and that functional can close a real gap.", "Spin–orbit coupling takes the ground state's density of states at the Fermi level from 0.15 to 1.32 per eV per atom. So large a change may come from a sharp peak, and is then unreliable."]}, "run_times": {"this_property": ["r²SCAN+SOC single point with band energies, 4 runs (9 atoms, 360 k-points): from 30 s (bands at 101 k-points) to 2.2 min (bands at 179 k-points) on 16 vCPUs, summing to 4.8 min.", "BoltzTraP2, band interpolation and Boltzmann transport (9 atoms, 38 bands, 305 irreducible k-points): 47 s on 4 vCPUs (AMD EPYC).", "BoltzTraP2, band interpolation and search for valleys (9 atoms, 38 bands, 305 irreducible k-points): 40 s on 4 vCPUs (AMD EPYC).", "Together these used 82 vCPU-minutes."]}}